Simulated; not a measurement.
{"formula": "Nb2SiTe4", "space_group": "P2_1/c", "property": "point defect", "of": {"defect": "Te vacancy", "site": ["Te", "4e", 0.3845, 0.5176, 0.6188]}, "method": {"name": "r²SCAN+rVV10 supercell at one k-point, searched from several starting structures in PBEsol, corrected for its size, and set against HSE06's band edges", "program": "VASP 6.6.1, with our DFT code for the band edges and the permittivity, and pydefect 0.10.1 for the correction", "known_error": "Seven anion vacancies' levels were 0.6 eV from measured ones on average; formation energies were 0.5 eV off for Schottky and Frenkel pairs, nearly all in halides, and a like calculation of neutral oxygen vacancies was 0.8 eV off."}, "caution": "Some of these results are doubtful; see the notes after them.", "values": {"host_band_gap_eV": 0.38, "stable_charges": [0], "transition_levels": [], "formation_energy_with_fermi_level_at_valence_band_top_eV": {"0": 2.3, "-1": 2.73}, "formation_energy_with_fermi_level_in_mid_gap_eV": 2.3, "growth_for_these_energies": {"favours_the_defect": "most", "chemical_potentials_from_elements_at_0_K_eV": {"Te": -0.33}, "in_equilibrium_with": ["solid NbSi₂ from the Materials Project", "solid Nb₄SiTe₄ from the Materials Project"]}, "opposite_growth": {"chemical_potentials_from_elements_at_0_K_eV": {"Te": -0.02}, "in_equilibrium_with": ["solid Si₂Te₃ from our own calculations", "solid NbTe₄ from the Materials Project"], "adds_to_formation_energy_eV": 0.31}}, "structure": {"cell": {"a": 6.36, "b": 7.924, "c": 15.003, "beta": 106.88}, "sites": [["Nb", "4e", 0.1466, 0.0367, 0.2497], ["Nb", "4e", 0.3536, 0.7124, 0.2501], ["Si", "4e", 0.2499, 0.1255, 0.7503], ["Te", "4e", 0.0631, 0.2347, 0.881], ["Te", "4e", 0.1156, 0.733, 0.8808], ["Te", "4e", 0.3845, 0.5176, 0.6188], ["Te", "4e", 0.4362, 0.017, 0.6193]], "relaxed_in": "r²SCAN+rVV10", "starting_structure": "a calculated one from the Materials Project"}, "ground_state": {"method": "r²SCAN+rVV10", "program": "our DFT code", "energy_above_hull_meV_per_atom": 0, "magnetic_order": "none"}, "notes_on_the_results": {"notes": ["Charges from +2 to −2 were calculated, in a supercell of 56 atoms whose images lie 10.2 Å apart. There, at one mean-value k-point, away from Γ, VASP relaxed twelve defect structures with PBEsol, and then, with r²SCAN+rVV10, the best at each charge that the defect held. A relaxation stops, often at its first step in the second functional, once it is predicted to gain under 4 meV more in the first or 8 meV in the second, and that gain is counted. One that runs out of steps may have up to 50 meV left. The size correction (after Kumagai and Oba) uses a static permittivity of 9 to 23 by axis, from our DFT code's perturbation theory with r²SCAN. That functional gives this crystal a direct gap of only 0.41 eV, so the permittivity is a rough one, from a coarse k-mesh that avoids the points of high symmetry. Of three sites it is on the one that is lowest at a charge of 0, by 0.00 and 0.02 eV in PBEsol. Its other charges were started only there, and on another site its levels may differ. Of the four sites that Te has, only three were calculated.", "Aligned by the mean electrostatic potential, HSE06's valence-band top lies 0.13 eV below r²SCAN+rVV10's, and its conduction-band bottom 0.06 eV above r²SCAN+rVV10's, whose gap is 0.19 eV with the supercell's settings. These values leave out spin–orbit coupling, which hardly changes the ground state's gap. Unless it is said below, a deep level stays put while those edges move, so its depth changes by that edge's shift.", "The defect is neutral at every Fermi level, with no level in the gap. No negative state was found to be stable in the gap (though the crossing (0/−1) lies only 0.06 eV inside the conduction band).", "At a charge of 0, its nearest Si (at first 2.71 Å away) moves about 0.1 Å inwards, and its 3 nearest Nb (at first 2.84 to 2.95 Å away) move by under 0.05 Å on average.", "At a charge of −1, where it isn't stable, the last carriers may be the band's own, which only so small a cell holds near the defect.", "The remaining notes are on the crystal's structure and ground state.", "The ground state's band edges weren't searched for again with spin–orbit coupling, so its gap with that may be too wide.", "In r²SCAN+rVV10, a gap as narrow as this crystal's is often half the real one, or less."]}, "run_times": {"this_property": ["Our DFT code, r²SCAN single point (28 atoms, 18 k-points): 20 s on 4 vCPUs (AMD EPYC).", "Our DFT code, r²SCAN single point (28 atoms, 60 k-points): 23 s on 16 vCPUs (AMD EPYC).", "Our DFT code, r²SCAN single point with band energies, 2 runs (28 atoms, 36 k-points): 29 s (bands at 26 k-points) and 50 s (bands at 92 k-points) on 16 vCPUs (AMD EPYC).", "Our DFT code, HSE06 single point with band energies, 3 runs (28 atoms, 16 k-points): from 5.5 min (bands at 3 k-points) to 8.8 min (bands at 9 k-points) on 32 vCPUs (AMD EPYC), summing to 23 min.", "Our DFT code, HSE06 single point (28 atoms, 16 k-points): 3.8 min on 32 vCPUs (AMD EPYC).", "Our DFT code, r²SCAN single point with band energies (28 atoms, 30 k-points, bands at 4 k-points): 14 s on 16 vCPUs (AMD EPYC).", "Our DFT code, r²SCAN DFPT permittivity and Born charges with their ground state (28 atoms, 18 k-points): 17 min on 16 vCPUs (AMD EPYC).", "Our DFT code, r²SCAN DFPT Γ-point phonons with their ground state (28 atoms, 18 k-points): 2.8 h on 16 vCPUs (AMD EPYC).", "pydefect, finite-size charge corrections, 9 runs: 2 to 4 s each on 4 vCPUs (AMD EPYC), summing to 27 s.", "Its runs, timed or not, include those on the perfect crystal, and any on an element, but not those behind its hull of competing phases."]}}